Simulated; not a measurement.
{"formula": "CuAu6In", "space_group": "P4/mmm", "property": "plasma frequency and Fermi velocity", "method": {"name": "r²SCAN", "program": "The DFT code and BoltzTraP2 26.3.1", "known_error": "In our tests on 28 metals, its plasma frequencies missed the measured ones by 13% in the median and were mostly too high, most of all in the magnets Fe and FeSn, at 1.7 and 2.6 times the measured."}, "notes": ["BoltzTraP2 interpolated the bands from 918 irreducible k-points. The sums over the Fermi surface are at 300 K, without spin–orbit coupling. The plasma frequency is Drude's, unscreened. All electrons are taken to have one mean free path λ, which isn't calculated. Correlations that make electrons heavier are left out."], "values": {"plasma_frequency_eV": 7.72, "rms_fermi_velocity_1e5_m_per_s": 11.4, "resistivity_times_mean_free_path_1e-16_ohm_m2": 9.66, "lowest_plasma_frequency_eV": 7.67, "highest_plasma_frequency_eV": 7.74, "resistivity_times_mean_free_path_along_best_axis_1e-16_ohm_m2": 9.58, "resistivity_times_mean_free_path_along_worst_axis_1e-16_ohm_m2": 9.81}, "structure": {"cell": {"a": 4.129, "c": 8.106}, "sites": [["Cu", "1a", 0, 0, 0], ["Au", "1c", 0.5, 0.5, 0], ["Au", "1d", 0.5, 0.5, 0.5], ["Au", "4i", 0, 0.5, 0.2375], ["In", "1b", 0, 0, 0.5]], "relaxed_in": "r²SCAN", "starting_structure": "a calculated one from the Alexandria database"}, "ground_state": {"method": "r²SCAN", "program": "dft", "energy_above_hull_meV_per_atom": 21, "magnetic_order": "none"}, "notes_on_the_results": {"notes": ["The plasma frequency is 7.74 eV in the ab plane and 7.67 along c, with a root mean square of 7.72. On their own k-mesh, these sums have 0.30 states per eV and atom at the Fermi level.", "The resistivity times λ is 9.58 × 10⁻¹⁶ Ω m² in the ab plane and 9.81 along c, with a harmonic mean of 9.66."]}, "run_times": {"this_property": ["r²SCAN single point with band energies, 2 runs (8 atoms, 384 k-points): 17 s (bands at 65 k-points) and 25 s (bands at 147 k-points) on 4 vCPUs (AMD EPYC).", "r²SCAN single point with band energies, 5 runs (8 atoms, 384 k-points): from 12 s (bands at 354 k-points) to 21 s (bands at 918 k-points) on 16 vCPUs (AMD EPYC), summing to 83 s.", "BoltzTraP2, band interpolation and Boltzmann transport, 4 runs (8 atoms): from 12 s (6 bands, 354 irreducible k-points) to 16 s (5 bands, 918 irreducible k-points) on 4 vCPUs (AMD EPYC), summing to 58 s.", "Together these used 29 vCPU-minutes."]}}